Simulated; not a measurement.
{"formula": "LaCuAu2", "space_group": "C2/c", "property": "Bader charges", "method": {"name": "r²SCAN, with Bader's analysis of the density", "program": "our DFT code", "known_error": "In our tests on over 100 crystals, our DFT code's and VASP's mean charges of an element differed by 0.01 e in the median, and by about 0.3 e at most, in perchlorates, where our DFT code's match a calculation with all the electrons."}, "notes": ["A Bader charge is not an oxidation state: in a salt it's usually smaller, and in an alloy it also counts how the atoms share the space.", "Our own script averages the atoms' charges, and gives any maximum of the density on a bond between two like atoms of a non-metal or metalloid to those atoms.", "Electrons between the atoms, as in an electride, count as an atom's unless the density has a maximum there.", "The values leave out spin–orbit coupling."], "structure": {"cell": {"a": 5.443, "b": 13.052, "c": 5.412, "beta": 120.01}, "sites": [["La", "4e", 0, 0.1231, 0.25], ["Cu", "4e", 0, 0.4978, 0.25], ["Au", "8f", 0.1777, 0.3403, 0.0913]], "relaxed_in": "r²SCAN", "starting_structure": "a calculated one from the Alexandria database"}, "values": {"mean_charges_e": {"La": 1.61, "Cu": -0.09, "Au": -0.76}, "mean_basin_volumes_Å3": {"La": 21.3, "Cu": 14.7, "Au": 23.6}}, "ground_state": {"method": "r²SCAN", "program": "our DFT code", "energy_above_hull_meV_per_atom": 65, "magnetic_order": "none"}, "run_times": {"this_property": ["Our DFT code, r²SCAN single point with Bader charges (8 atoms, 576 k-points): 15 s on 16 vCPUs (AMD EPYC)."]}}